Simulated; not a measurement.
{"formula": "SrCePt2As2", "space_group": "P-3m1", "property": "relaxed structure and formation energy", "method": {"name": "r²SCAN", "program": "our DFT code", "known_error": "On compounds other than oxides and halides in our tests, it missed measured formation enthalpies by 0.06 eV per atom and volumes by 1.6% on average. Its competing phases and elements may have used any of our builds. Put on one zero, their energies agreed within 0.13 meV per atom in nine of ten, but about one magnetic run in fifty ended in another state."}, "notes": ["A learned potential took the relaxation's first steps, and DFT finished it. No distortion of lower symmetry was looked for, except any that an order of spins or orbitals brings, so the crystal may be unstable against one.", "The values with spin–orbit coupling rest on a further run, with no atom moved and the spins started along c. All the others leave it out. In our tests on six compounds, our DFT code and VASP differed by 0.01 eV per atom on average in the coupling's effect on the formation energy.", "The hull is built from a list of measured and predicted phases of these elements, in the same method. Most of those were relaxed by a learned potential and then loosely by DFT, which in a few left the potential's cell as it was.", "In our tests the cohesive energies of 22 transition metals missed by 0.4 eV per atom on average, and a compound carries its elements' errors in proportion.", "The states at the Fermi level are averaged over about 0.1 eV.", "The formation energy is relative to fcc Sr (ferromagnetic in r²SCAN, unlike the real metal; the moments lower that metal by about 8 meV per Sr atom), fcc Ce, fcc Pt and black As (not its usual form).", "Our list of phases has no other structure of this formula, so none was compared.", "r²SCAN leaves the 4f electron of trivalent Ce at the Fermi level, which can make an insulator a metal. A partly filled 4f shell has several states in r²SCAN, and a calculation can end in one that is up to 0.1 eV per atom above the lowest.", "r²SCAN can give a metal moments that are too large, or that the real one lacks, and can choose the wrong order.", "The moment on Ce is the spin alone, without the orbital moment, which opposes the spin and is usually larger."], "caution": "Some of these results are doubtful; see the notes after them.", "structure": {"cell": {"a": 4.31, "c": 8.46}, "sites": [["Sr", "1a", 0, 0, 0], ["Ce", "1b", 0, 0, 0.5], ["Pt", "2d", "1/3", "2/3", 0.2719], ["As", "2d", "1/3", "2/3", 0.7459]], "relaxed_in": "r²SCAN", "before_relaxation": {"source": "a calculated one from the Alexandria database", "space_group": "P-3m1", "cell": {"a": 4.349, "c": 8.326}, "sites": [["Sr", "1a", 0, 0, 0], ["Ce", "1b", 0, 0, 0.5], ["Pt", "2d", "1/3", "2/3", 0.2787], ["As", "2d", "1/3", "2/3", 0.7427]]}}, "values": {"formation_energy_eV_per_atom": -1.299, "energy_above_hull_meV_per_atom": 0, "cohesive_energy_eV_per_atom": 5.11, "band_gap_eV": 0.0, "states_at_fermi_level_per_eV_per_atom": 0.77, "unenhanced_sommerfeld_coefficient_mJ_per_K2_per_mol_of_atoms": 1.82, "density_g_per_cm3": 9.37, "volume_Å3_per_atom": 22.68, "magnetic_order": "ferromagnetic", "kind_of_order_is_decided_in_this_method": false, "net_moment_μB_per_formula_unit": 0.83, "formation_energy_with_spin_orbit_eV_per_atom": -1.277, "band_gap_with_spin_orbit_eV": 0.0, "states_at_fermi_level_with_spin_orbit_per_eV_per_atom": 0.85, "dimensions_of_bonding": 3, "is_polar": false, "nearest_neighbours_Å": {"Pt–As": 2.49, "Ce–Pt": 3.15, "Sr–As": 3.29}, "neighbours": {"Sr": "6 As at 3.29 Å [SrAs₆ octahedron, angles 82 to 98°]", "Ce": "6 Pt at 3.15 Å and 6 As at 3.24 Å [CeAs₆ octahedron, angles 83 to 97°]", "Pt": "3 As at 2.49 Å and 3 Ce at 3.15 Å [PtAs₃ trigonal plane]", "As": "3 Pt at 2.49 Å, 3 Ce at 3.24 Å and 3 Sr at 3.29 Å"}, "shortest_distances_of_other_pairs_Å": {"Sr–Pt": 3.39}, "lowest_mixture_of_other_formulas": [{"formula": "CePtAs", "space_group": "P6_3/mmc", "share_of_atoms": 0.5, "formation_energy_eV_per_atom": -1.407, "structure_is_by_analogy": true}, {"formula": "SrPtAs", "space_group": "I4_1md", "share_of_atoms": 0.5, "formation_energy_eV_per_atom": -1.164, "structure_is_from": "Alexandria"}], "energy_above_that_mixture_meV_per_atom": -13}, "notes_on_the_results": {"notes": ["Through its 6 As, Sr shares faces with 2 Ce, edges with 6 Sr and 6 Pt, and corners with 12 Ce and 6 Pt. Through its 6 As, Ce shares faces with 2 Sr, edges with 6 Ce and 6 Pt, and corners with 12 Sr and 6 Pt. Through its 3 As, Pt shares edges with 3 Sr and 3 Ce, and corners with 3 Sr, 3 Ce and 6 Pt (Pt–As–Pt 120°).", "The relaxed crystal is itself among the listed phases, one from Alexandria.", "The magnetic order is undecided, since the lowest states are too close to rank with confidence."]}, "run_times": {"relaxation_and_ground_state": ["The learned potential PET-MAD, first guess at the structure, which DFT may not use (6 atoms): 21 s on 4 vCPUs (AMD EPYC).", "Our DFT code, r²SCAN single point, 6 runs: from 7 s (6 atoms, 288 k-points, light settings) to 36 s (6 atoms, 864 k-points, spin-polarised) on 4 vCPUs (Intel Xeon), summing to 2.0 min.", "Our DFT code, r²SCAN single point, 4 runs (spin-polarised): from 21 s (12 atoms, 144 k-points, light settings) to 2.6 min (24 atoms, 216 k-points) on 16 vCPUs (Intel Xeon), summing to 4.6 min.", "Our DFT code, r²SCAN relaxation, 5 runs (spin-polarised): from 9 s (6 atoms, 375 k-points, 5 steps) to 4.5 min (24 atoms, 216 k-points, 4 steps) on 16 vCPUs (Intel Xeon), summing to 6.2 min.", "Our DFT code, r²SCAN single point (12 atoms, 144 k-points, spin-polarised, light settings): 47 s on 16 vCPUs (Intel Xeon).", "Our DFT code, r²SCAN single point with band energies (6 atoms, 864 k-points, bands at 208 k-points, spin-polarised): 16 s on 16 vCPUs (Intel Xeon).", "Our DFT code, r²SCAN single point with density of states (6 atoms, 196 k-points, 1,568-point k-mesh for the density of states, spin-polarised): 21 s on 16 vCPUs (Intel Xeon).", "Our DFT code, r²SCAN+SOC single point with density of states (6 atoms, 196 k-points, 1,568-point k-mesh for the density of states): 52 s on 16 vCPUs (Intel Xeon).", "Together these used 3.6 vCPU-hours."]}}